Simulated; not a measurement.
{"property": "hyperfine couplings of a paramagnetic defect, as ESR and ENDOR would see them", "host": "monoclinic HfO₂", "formula": "HfO2", "defect": "Mg on a site of Hf next to Y on a site of Hf", "symbol": "Mg_Hf–Y_Hf", "charge": 0, "spin_S": "1/2", "method": "Every coupling is calculated by DFT, and not measured, in the plane-wave PAW program VASP 6.6.1 (a patched build), with the tensors as in Szász, Hornos, Marsman and Gali (Phys. Rev. B 88, 075202). Each is under its method's name: the screened hybrid HSE06; DD-PBE0, an unscreened hybrid with a share of 1/ε∞ = 0.22 of exact exchange (with ε∞ from r²SCAN in our DFT code); the meta-GGA r²SCAN; or the GGA PBEsol. With less exact exchange a trapped carrier tends to spread further. The cell has 144 sites, on r²SCAN's lattice from our DFT code, with the Γ point alone, a cutoff of 405 eV and the PAW files Hf_sv, Mg_pv, O and Y_sv. The starting structure and the spin came from an earlier search over sites, shapes and spins, in r²SCAN and HSE06 in our DFT code. HSE06 relaxed it at that spin, aiming at forces under 0.05 eV/Å. Each method was then made self-consistent at that one structure and spin, from HSE06's orbitals. The contact term includes VASP's perturbative term for the core's polarisation at O, which VASP finds with a GGA's potential in every method. It leaves out the frozen core's polarisation at Hf, Mg and Y. No quadrupole coupling is given for Hf, as the field gradient there depends too much on the PAW file or on spin–orbit coupling. The calculation is scalar-relativistic, with no spin–orbit coupling, and so has no g shift and no orbital term. It has no vibrations either. Nuclear spins, moments and abundances are from EasySpin's table, after Stone (IAEA INDC(NDS)-0658 and 0650).", "lab_check": "For nuclei other than transition-metal guests' own, the method passed its check against 73 measured couplings of 45 centres: HSE06's median error in a coupling's size was 7%, with 65 within 30%. DD-PBE0's was 7%, r²SCAN's 10% and PBEsol's 19%. HSE06's median error in 16 measured quadrupole couplings' sizes was 8%, and 58 of 71 centres had the point group of their source's model. Signs weren't checked, and many of the measured values were read from abstracts or from others' tables. Another 8 measured centres have no finished calculation.", "known_error": "In tests in HSE06 on a few centres, the largest coupling of the atom with the most spin changed by up to 7% in a cell twice as large (5 centres, in SiC, AlN, Si₃N₄ and HfO₂), by up to 3% with a higher cutoff and finer grids (9 centres), and by under 1% when relaxed further (10). In the first two of those tests, weaker couplings changed by up to 11% and 6%. All of those were at the Γ point. For five more centres in smaller cells of InGaZnO₄, In₂O₃ and ZnO, three of them at a mean-value point, the higher cutoff and finer grids changed none by over 4%. In narrower gaps the spin reaches further, and the errors are larger: for Se⁺ in Si, in PBEsol, 512 sites on a mesh changed the nearest Si's coupling by about 20%, and a weaker one by over a factor of two. Each PAW file was tested on a few small radicals or free ions, against all-electron X2C in PySCF in the same functional, with the coupling's operator by our own code. Each isotope below has VASP's error in a for the worst test with s-like spin, and for the worst with pure p or d spin, whose a comes from polarisation alone, where there was such a test. Those errors are percentages of the all-electron HSE06 value, and a positive one lies on the side away from zero. With p or d spin, much of r²SCAN's and PBEsol's difference from HSE06 in a is this error in the core's treatment, so b and the atoms' spins compare the functionals more fairly. The field gradients weren't tested in that way. Quadrupole couplings of B, Zn, Ga, Ge and In may be somewhat off. Searching 61 defects again, with three times the random moves, found a lower state at 7 of their 183 stable charges (4%).", "definitions": "Couplings are for H = S·A·I, with the state's whole spin S, and include the sign of the isotope's magnetic moment. The isotropic part a is the contact term. The axial part b is half of the dipolar principal value of largest size, so an axial tensor has a + 2b along its axis and a − b across it. At g = 2, 28.0 MHz splits a line by 1 mT. Vzz is the electric field gradient's principal value of largest size, and η is |Vxx − Vyy|/|Vzz|. In the methods other than HSE06, b and Vzz are from the principal values whose axes lie nearest to HSE06's. An atom's spin is the net spin, in electrons, of all the space that is nearer to it than to any other atom, so a vacancy's is shared among its neighbours. The parts by angular momentum are those within its PAW sphere, which misses much of a diffuse orbital and can take in some of a neighbour's. Places are in Å from the defect's middle. They and the axes are in the Cartesian frame of the primitive cell below. A small v is a vacancy.", "structure_in_HSE06": {"in_words": "One Mg lies 0.34 Å from a 7-fold site of Hf, with 7 O at 1.98 to 2.52 Å. One Y lies on a 7-fold site of Hf, with 7 O at 2.16 to 2.39 Å. Those two atoms are 3.48 Å apart. Of the host's other atoms, these have drawn together: O–O from 2.79 to 1.32 Å. Of the host's other atoms, these have drawn apart: Hf–O from 2.14 to 2.97 Å.", "atoms_as_element_x_y_z_spin": ["Mg -1.33 0.07 -1.12 0.00", "Y 1.33 -0.07 1.12 0.00", "O -1.90 -1.20 -2.52 0.00", "O 0.51 -0.69 -0.83 0.02", "O -2.31 -1.26 0.18 0.00", "O 0.03 -1.59 1.91 0.00", "O 2.94 -1.23 0.11 0.00", "O -2.16 1.42 -2.68 0.01", "O 2.03 1.46 2.60 0.00", "O -2.68 1.46 0.04 0.00", "O -0.07 1.99 -0.94 0.45", "O 2.47 -1.17 2.82 0.00", "O 2.53 1.56 -0.10 0.00", "O -0.09 1.70 0.35 0.41"]}, "spin_on_all_atoms_by_element": {"HSE06": {"Hf": -0.02, "Mg": 0.0, "O": 1.01, "Y": 0.0}, "DD-PBE0": {"Hf": -0.01, "Mg": 0.0, "O": 1.01, "Y": 0.0}, "r²SCAN": {"Hf": -0.02, "Mg": 0.0, "O": 1.02, "Y": 0.0}, "PBEsol": {"Hf": -0.01, "Mg": 0.0, "O": 1.01, "Y": 0.0}}, "isotopes": {"⁸⁹Y": {"I": "1/2", "γ/2π_MHz/T": -2.095, "natural_abundance_percent": 100.0, "tests_on_radicals": {"with pure d spin": "none", "with s-like spin": {"all_electron_a_in_HSE06_MHz": -782, "VASP's_error_percent": {"HSE06": 3, "r²SCAN": 4, "PBEsol": 3}}, "VASP's_error_in_b_in_HSE06_percent": 8}}, "²⁵Mg": {"I": "5/2", "γ/2π_MHz/T": -2.608, "Q_barn": 0.199, "natural_abundance_percent": 10.0, "tests_on_radicals": {"with s-like spin": {"all_electron_a_in_HSE06_MHz": -177, "VASP's_error_percent": {"HSE06": 0, "r²SCAN": -6, "PBEsol": 0}}, "VASP's_error_in_b_in_HSE06_percent": 1}}, "¹⁷O": {"I": "5/2", "γ/2π_MHz/T": -5.774, "Q_barn": -0.0256, "natural_abundance_percent": 0.038, "tests_on_radicals": {"with s-like spin": {"all_electron_a_in_HSE06_MHz": -275, "VASP's_error_percent": {"HSE06": 3, "r²SCAN": 15, "PBEsol": 6}}, "with pure p spin": {"all_electron_a_in_HSE06_MHz": -58.8, "VASP's_error_percent": {"HSE06": 5, "r²SCAN": 69, "PBEsol": 19}}, "VASP's_error_in_b_in_HSE06_percent": 2}}, "¹⁷⁷Hf": {"I": "7/2", "γ/2π_MHz/T": 1.728, "Q_barn": 3.37, "natural_abundance_percent": 18.6, "tests_on_radicals": {"with pure d spin": "none", "with s-like spin": {"all_electron_a_in_HSE06_MHz": 511, "VASP's_error_percent": {"HSE06": 10, "r²SCAN": 10, "PBEsol": 12}}, "VASP's_error_in_b_in_HSE06_percent": -7}}}, "about_the_shells": "No symmetry was imposed on the runs. The approximate point group has those of the crystal's operations that keep the nearby atoms within 0.07 Å (0.2 Å in a flexible network, if its bonds match), and the main spins and their couplings within 15%, in HSE06 or on a mesh if one was run. Spins and tensors are averaged over it, since the supercell and its k-point often have less symmetry than the defect. Where they split like nuclei by more than that, the group found is too low. A shell is the nuclei of one element that lie about as far from the defect's middle and whose principal values match within about 5% of the largest, by symmetry or by chance. Its values are their mean, and its place, neighbours and axis are those of one of them. Only the defect's own atoms, those with the most spin and the most strongly coupled are given, and none that lies nearly as close to the defect's image in the next cell. The values are for one frozen structure, whose spin can be gathered on fewer atoms than ESR finds. A real centre that hops or tunnels between like distortions shows their average, and one on another of the host's sites may differ.", "approximate_point_group": "C1", "shells": [{"nucleus": "⁸⁹Y", "count": 1, "role": "the defect's own", "place_Å": "1.33 -0.07 1.12", "from_the_nearest_atom_with_the_most_spin_Å": 3.23, "neighbours": "7 O at 2.16 to 2.39 Å", "spin_on_each_atom": {"HSE06": 0.003, "DD-PBE0": 0.003, "r²SCAN": 0.003, "PBEsol": 0.004}, "spin_in_its_sphere_in_HSE06": {"p": 0.002, "d": 0.002, "f": 0.001}, "isotropic_a_MHz": {"HSE06": -0.71, "DD-PBE0": -0.68, "r²SCAN": -0.23, "PBEsol": -0.25}, "axial_b_MHz": {"HSE06": -0.81, "DD-PBE0": -0.81, "r²SCAN": -0.75, "PBEsol": -0.72}, "principal_values_in_HSE06_MHz": [-2.33, 0.19, 0.02], "axis_of_b_in_HSE06": "-0.66 0.74 -0.14"}, {"nucleus": "²⁵Mg", "count": 1, "role": "the defect's own", "place_Å": "-1.33 0.07 -1.12", "from_the_nearest_atom_with_the_most_spin_Å": 2.3, "neighbours": "6 O at 1.98 to 2.30 Å", "spin_on_each_atom": {"HSE06": 0.001, "DD-PBE0": 0.002, "r²SCAN": 0.001, "PBEsol": 0.003}, "isotropic_a_MHz": {"HSE06": 0.77, "DD-PBE0": 0.71, "r²SCAN": 0.65, "PBEsol": 0.35}, "axial_b_MHz": {"HSE06": -0.25, "DD-PBE0": -0.25, "r²SCAN": -0.24, "PBEsol": -0.24}, "principal_values_in_HSE06_MHz": [1.07, 0.95, 0.27], "axis_of_b_in_HSE06": "0.62 0.78 0.04", "quadrupole_coupling_eQVzz/h_MHz": {"HSE06": -4.94, "DD-PBE0": -4.9, "r²SCAN": -4.67, "PBEsol": -4.28}, "η_in_HSE06": 0.97}, {"nucleus": "¹⁷O", "count": 1, "role": "the one with the most spin in HSE06", "place_Å": "-0.07 1.99 -0.94", "neighbours": "1 O at 1.32 Å, 1 Hf at 2.29 Å and 1 Mg at 2.30 Å", "spin_on_each_atom": {"HSE06": 0.448, "DD-PBE0": 0.442, "r²SCAN": 0.402, "PBEsol": 0.367}, "spin_in_its_sphere_in_HSE06": {"s": 0.008, "p": 0.379}, "isotropic_a_MHz": {"HSE06": -41.7, "DD-PBE0": -38.3, "r²SCAN": -57.0, "PBEsol": -17.6}, "core's_part_of_a_in_HSE06_MHz": 66.3, "axial_b_MHz": {"HSE06": -80.6, "DD-PBE0": -79.4, "r²SCAN": -72.6, "PBEsol": -63.7}, "principal_values_in_HSE06_MHz": [-203, 40.6, 37.2], "axis_of_b_in_HSE06": "0.07 0.97 0.24", "quadrupole_coupling_eQVzz/h_MHz": {"HSE06": 15.1, "DD-PBE0": 15.0, "r²SCAN": 14.4, "PBEsol": 13.4}, "η_in_HSE06": 0.98}, {"nucleus": "¹⁷O", "count": 1, "place_Å": "-0.09 1.70 0.35", "from_the_nearest_atom_with_the_most_spin_Å": 1.32, "neighbours": "1 O at 1.32 Å, 1 Hf at 2.26 Å and 1 Y at 2.39 Å", "spin_on_each_atom": {"HSE06": 0.407, "DD-PBE0": 0.402, "r²SCAN": 0.365, "PBEsol": 0.335}, "spin_in_its_sphere_in_HSE06": {"s": 0.008, "p": 0.344}, "isotropic_a_MHz": {"HSE06": -41.7, "DD-PBE0": -38.6, "r²SCAN": -55.9, "PBEsol": -20.5}, "core's_part_of_a_in_HSE06_MHz": 60.5, "axial_b_MHz": {"HSE06": -73.8, "DD-PBE0": -72.8, "r²SCAN": -66.3, "PBEsol": -58.4}, "principal_values_in_HSE06_MHz": [-189, 33.6, 30.8], "axis_of_b_in_HSE06": "0.22 0.94 0.25", "quadrupole_coupling_eQVzz/h_MHz": {"HSE06": -14.6, "DD-PBE0": -14.6, "r²SCAN": -14.9, "PBEsol": -14.4}, "η_in_HSE06": 0.94}, {"nucleus": "¹⁷O", "count": 1, "place_Å": "0.06 3.65 1.89", "from_the_nearest_atom_with_the_most_spin_Å": 3.28, "neighbours": "3 Hf at 2.05 to 2.14 Å", "spin_on_each_atom": {"HSE06": 0.072, "DD-PBE0": 0.076, "r²SCAN": 0.101, "PBEsol": 0.109}, "spin_in_its_sphere_in_HSE06": {"s": 0.002, "p": 0.065}, "isotropic_a_MHz": {"HSE06": -15.1, "DD-PBE0": -14.7, "r²SCAN": -20.7, "PBEsol": -12.3}, "core's_part_of_a_in_HSE06_MHz": 10.6, "axial_b_MHz": {"HSE06": -12.6, "DD-PBE0": -13.2, "r²SCAN": -16.8, "PBEsol": -17.3}, "principal_values_in_HSE06_MHz": [-40.4, -2.58, -2.44], "axis_of_b_in_HSE06": "-0.19 0.69 0.70", "quadrupole_coupling_eQVzz/h_MHz": {"HSE06": 0.78, "DD-PBE0": 0.8, "r²SCAN": 0.99, "PBEsol": 1.03}, "η_in_HSE06": 0.84}, {"nucleus": "¹⁷O", "count": 1, "place_Å": "0.59 4.45 -0.75", "from_the_nearest_atom_with_the_most_spin_Å": 2.56, "neighbours": "3 Hf at 2.06 to 2.12 Å", "spin_on_each_atom": {"HSE06": 0.044, "DD-PBE0": 0.047, "r²SCAN": 0.062, "PBEsol": 0.069}, "spin_in_its_sphere_in_HSE06": {"s": 0.001, "p": 0.041}, "isotropic_a_MHz": {"HSE06": -8.57, "DD-PBE0": -8.35, "r²SCAN": -12.0, "PBEsol": -6.88}, "core's_part_of_a_in_HSE06_MHz": 6.64, "axial_b_MHz": {"HSE06": -8.1, "DD-PBE0": -8.47, "r²SCAN": -10.7, "PBEsol": -11.1}, "principal_values_in_HSE06_MHz": [-24.8, -0.53, -0.41], "axis_of_b_in_HSE06": "0.46 0.89 -0.05", "quadrupole_coupling_eQVzz/h_MHz": {"HSE06": -0.96, "DD-PBE0": -0.93, "r²SCAN": -0.86, "PBEsol": -0.9}, "η_in_HSE06": 0.57}, {"nucleus": "¹⁷⁷Hf", "count": 1, "place_Å": "1.91 3.03 -1.43", "from_the_nearest_atom_with_the_most_spin_Å": 2.29, "neighbours": "7 O at 2.05 to 2.29 Å", "spin_on_each_atom": {"HSE06": -0.005, "DD-PBE0": -0.005, "r²SCAN": -0.005, "PBEsol": -0.004}, "spin_in_its_sphere_in_HSE06": {"d": -0.005}, "isotropic_a_MHz": {"HSE06": -7.69, "DD-PBE0": -7.57, "r²SCAN": -8.49, "PBEsol": -7.22}, "axial_b_MHz": {"HSE06": 0.33, "DD-PBE0": 0.34, "r²SCAN": 0.26, "PBEsol": 0.34}, "principal_values_in_HSE06_MHz": [-8.18, -7.87, -7.02], "axis_of_b_in_HSE06": "0.88 0.47 -0.08"}, {"nucleus": "¹⁷⁷Hf", "count": 1, "place_Å": "-1.73 2.60 1.61", "from_the_nearest_atom_with_the_most_spin_Å": 3.1, "neighbours": "7 O at 2.09 to 2.26 Å", "spin_on_each_atom": {"HSE06": -0.005, "DD-PBE0": -0.005, "r²SCAN": -0.006, "PBEsol": -0.004}, "spin_in_its_sphere_in_HSE06": {"d": -0.005}, "isotropic_a_MHz": {"HSE06": -6.99, "DD-PBE0": -6.88, "r²SCAN": -8.16, "PBEsol": -6.92}, "axial_b_MHz": {"HSE06": 0.32, "DD-PBE0": 0.32, "r²SCAN": 0.31, "PBEsol": 0.3}, "principal_values_in_HSE06_MHz": [-7.47, -7.16, -6.35], "axis_of_b_in_HSE06": "-0.21 0.05 0.98"}], "agreement_between_methods": {"about": "Each is against HSE06. The overlap is 1 − Σ|s − s′|/Σ(|s| + |s′|) over all atoms, and is 1 where their spins are the same. The counts and the mean are over the shells above that have a principal value of 5 MHz or more in HSE06, and the mean is of the changes' sizes, in the principal value whose axis lies nearest to that of HSE06's largest. DD-PBE0 has nearly HSE06's share of exact exchange in this host, so their agreement is little test.", "DD-PBE0": {"overlap_of_the_atoms'_spins": 0.99, "shells_with_the_same_sign_of_a": "6 of 6", "same_strongest_shell": true, "mean_change_in_the_largest_principal_value_percent": 2}, "r²SCAN": {"overlap_of_the_atoms'_spins": 0.91, "shells_with_the_same_sign_of_a": "6 of 6", "same_strongest_shell": true, "mean_change_in_the_largest_principal_value_percent": 16}, "PBEsol": {"overlap_of_the_atoms'_spins": 0.85, "shells_with_the_same_sign_of_a": "6 of 6", "same_strongest_shell": true, "mean_change_in_the_largest_principal_value_percent": 16}}, "host_crystal": {"space_group": "P2_1/c", "primitive_cell_Å": ["5.1136 0.0000 -0.0068", "0.0000 5.1816 0.0000", "-0.8647 0.0000 5.2237"], "supercell_matrix": [[-1, 2, -1], [1, 2, 1], [2, -1, -1]], "nearest_image_Å": 12.4}, "run_times": ["a rough start in PBEsol or PBEsol+U, an HSE06 relaxation, and the couplings in HSE06 and then in the three other methods, in VASP (144 atoms): 9,515 s on 16 vCPUs (AMD EPYC)."]}